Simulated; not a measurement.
{"formula": "Mg6Zn5In", "space_group": "P2/m", "property": "electric field gradients and quadrupole couplings", "method": {"name": "r²SCAN", "program": "dft", "known_error": "In our tests on 74 crystals, 83 quadrupole couplings of various elements lay typically 10% from the measured ones, and within 25% four times in five, though small ones can be far off."}, "notes": ["Spin–orbit coupling is left out, which can move the gradients at and beside In. In our tests it moved some heavy elements' by next to nothing, and Bi's in Bi₂Se₃ by over half."], "caution": "Some of these results are doubtful; see the notes after them.", "values": {"sites": null}, "structure": {"cell": {"a": 4.557, "b": 7.053, "c": 7.178, "beta": 107.65}, "sites": [["Mg", "2i", 0, 0.2328, 0], ["Mg", "4o", 0.327, 0.2414, 0.6579], ["Zn", "1d", 0.5, 0, 0], ["Zn", "2m", 0.1693, 0, 0.3325], ["Zn", "2n", 0.1683, 0.5, 0.3334], ["In", "1e", 0.5, 0.5, 0]], "relaxed_in": "r²SCAN", "starting_structure": "a calculated one from the Alexandria database"}, "ground_state": {"method": "r²SCAN", "program": "dft", "energy_above_hull_meV_per_atom": 79, "magnetic_order": "none"}, "notes_on_the_results": {"notes": ["The gradients are for atoms at rest. Vzz is the tensor's principal value of largest size, in 10²¹ V/m², and η its asymmetry. C_Q is the size of eQVzz/h, for ¹¹⁵In, which has spin 9/2 and Q = +772 mb (Stone, IAEA, INDC(NDS)-0833, 2021). A site's number counts its element's sites in the structure's order. None is given as a value, since a gradient at In didn't settle.", "The gradient at In didn't settle, since its Vzz of about +0.44 changes by 0.52 on a coarser mesh of k-points.", "Vzz at other sites: Mg1 +0.18, Mg2 +0.25, Zn1 +1.34, Zn2 +0.27 (with η = 0.87, so of unsure sign), Zn3 −0.12 (with η = 0.95, so of unsure sign). Vzz at Mg1, Zn2 and Zn3 is unsure, since it changes much with the k-points.", "At another element's site that isn't called unsure, a coarser mesh of k-points may change the gradient by up to a quarter, or by 0.04 × 10²¹ V/m² where it is small."]}, "run_times": {"this_property": ["r²SCAN single point with electric field gradients, 2 runs (12 atoms): 16 s (440 k-points) and 18 s (840 k-points) on 16 vCPUs (AMD EPYC)."]}}